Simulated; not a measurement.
{"formula": "YTiO3", "space_group": "Pnma", "property": "the optical frequencies, with the atoms that move in each", "method": {"name": "lattice dynamics at Γ, starting from the crystal as relaxed in LDA", "program": "our DFT code", "run_in": "LDA", "as_run": ["Our DFT code calculated the vibrations at Γ by perturbation theory in LDA, for the relaxed crystal, in its magnetic order."], "in_general": "The harmonic frequencies at the zone centre of the primitive cell are calculated in the ground state's own method and magnetic order, for a metal or an insulator. They leave out the longitudinal shift, anharmonicity and the rest of the zone, so they can't show that a crystal is stable. Against 15 or more crystals' measurements, r²SCAN's and HSE06's highest frequency was typically 2 or 3% off, more if soft. Our DFT code gives the force constants, or VASP the forces on displaced atoms, from which our own scripts take them. The scripts impose the crystal's symmetry and the acoustic sum rule, and find the modes.", "caveats": ["The ground state's runs didn't search the filling of the open d or f shell, so a state of lower energy, perhaps with a gap, may have been missed."]}, "notes": ["Our DFT code calculated the vibrations at Γ by perturbation theory in LDA, for the relaxed crystal, in its magnetic order."], "values": {"lowest_optical_vibration_at_Γ_in_cm⁻¹": 91, "highest_vibration_at_Γ_without_the_longitudinal_shift_in_cm⁻¹": 589}, "structure": {"cell": {"a": 5.585, "b": 7.509, "c": 5.208}, "sites": [["Y", "4c", 0.0743, 0.25, 0.4798], ["Ti", "4a", 0, 0, 0], ["O", "4c", 0.4609, 0.25, 0.6123], ["O", "8d", 0.1982, 0.556, 0.6895]], "relaxed_in": "LDA", "starting_structure": "a measured one from the Crystallography Open Database"}, "notes_on_the_results": {"notes": ["Optical vibrations at Γ in cm⁻¹, each with the element that has the largest share of its kinetic energy: 91 (70% Y), 128 (94% Y), 139 (78% Y), 144 (74% Y), 144 (93% Y), 152 (74% Y), 155 (95% Y), 157 (77% Y), 162 (49% O), 177 (45% Ti), 192 (45% Y), 193 (72% Ti), 202 (94% Y), 213 (64% O), 237 (82% Ti), 239 (49% O), 250 (82% O), 264 (54% O), 272 (76% O), 286 (70% O), 294 (99% O), 301 (82% Ti), 310 (95% O), 318 (85% O), 320 (65% O), 320 (95% O), 335 (91% Ti), 345 (68% Ti), 351 (49% O), 354 (87% Ti), 355 (96% O), 359 (93% O), 364 (77% O), 374 (49% Ti), 375 (66% O), 403 (83% O), 408 (97% O), 413 (78% Ti), 436 (100% O), 445 (85% O), 448 (98% O), 471 (98% O), 491 (95% O), 499 (99% O), 500 (68% O), 511 (100% O), 513 (87% O), 513 (100% O), 516 (87% O), 528 (100% O), 540 (90% O), 544 (100% O), 547 (87% O), 551 (92% O), 562 (87% O), 577 (100% O), 589 (100% O).", "Each element's frequency in cm⁻¹, if one of its atoms moved in every primitive cell, all in step, with the other atoms held, as a root mean square over sites and directions: Y 183, Ti 323 and O 422. The root mean square of all the frequencies at Γ, with the three acoustic ones as zero, is 367 cm⁻¹."]}, "run_times": {"this_calculation": ["Our DFT code, LDA DFPT Γ-point phonons with their ground state (20 atoms, 420 k-points, spin-polarised): 76 min on 16 vCPUs (AMD EPYC)."]}}